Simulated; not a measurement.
{"formula": "Be2Sn2AsP3", "space_group": "C2", "property": "surface energy and band edges", "of": {"face": "(1 1 0)", "terminations": ["As, with Sn at 0.91 Å beneath it as cut", "Be, with P at 0.60 Å beneath it as cut"]}, "method": {"name": "r²SCAN on a slab", "program": "dft"}, "notes": ["The cut breaks 6.0 Be–As (2.28 Å), 3.0 Be–P (2.20 Å) and 3.0 Sn–P (2.53 Å) bonds per nm², for the two new faces together.", "The slab's two sides differ, so its energy and stress are their means, and any pair of numbers is in the order of the terminations.", "The slab is bare and stoichiometric. A learned potential (PET-OMat) chose its cut.", "The values leave out spin–orbit coupling."], "caution": "Some of these results are doubtful; see the notes after them.", "structure": {"cell": {"a": 12.241, "b": 5.459, "c": 5.459, "beta": 116.31}, "sites": [["Be", "4c", 0.1285, 0, 0.3872], ["Sn", "4c", 0.1259, 0.5118, 0.872], ["As", "2a", 0, 0.2001, 0], ["P", "2b", 0, 0.8081, 0.5], ["P", "4c", 0.2499, 0.2562, 0.7005]], "relaxed_in": "r²SCAN", "starting_structure": "a calculated one from the Open Quantum Materials Database", "slab": {"atoms": 40, "thickness_A": 24.4, "surface_cell": {"a": 5.46, "b": 6.7, "gamma": 113.9}}}, "values": {"mean_surface_energy_J_per_m2": null, "ionisation_energy_eV": null, "electron_affinity_eV": null}, "ground_state": {"method": "r²SCAN", "program": "dft", "energy_above_hull_meV_per_atom": 6, "magnetic_order": "none"}, "notes_on_the_results": {"notes": ["As cut, the slab has an electric field inside, from a polar cut or from charge that passes between its sides, and it wasn't relaxed. Another termination of this face needn't have one. Such a field tilts a slab's levels, and makes its energy depend on its thickness. So its figures are unreliable, and none is given as a value.", "The remaining notes are on the crystal's structure and ground state.", "At its size, the gap in r²SCAN is typically 20 to 40% too narrow, by our tests, and can be under half the real one."], "on_the_method": {"known_error": "None applies, since it gives no value."}}, "run_times": {"this_property": ["The learned potential PET-OMat, first guess at the structure, which DFT may not use (8 atoms): 11 s on 4 vCPUs (AMD EPYC).", "The learned potential PET-OMat, screening and relaxations of candidate slabs, 5 runs (at most 128 atoms): from 63 s (1 face) to 7.2 min (15 faces) on 16 vCPUs (AMD EPYC), summing to 13 min.", "r²SCAN single point, 30 runs: from 11 s (16 atoms, 126 k-points) to 5.0 min (80 atoms, 54 k-points, cell with vacuum) on 16 vCPUs (AMD EPYC), summing to 26 min.", "r²SCAN single point, 8 runs: from 10 s (8 atoms, 60 k-points) to 64 s (24 atoms, 9 k-points, cell with vacuum) on 4 vCPUs (AMD EPYC), summing to 4.2 min.", "r²SCAN relaxation in a fixed cell, 10 runs (cell with vacuum): from 16 s (24 atoms, 9 k-points, 5 steps) to 2.2 min (80 atoms, 10 k-points, 7 steps) on 16 vCPUs (AMD EPYC), summing to 9.5 min.", "r²SCAN single point with band energies, 5 runs (cell with vacuum): from 72 s (40 atoms, 25 k-points, bands at 20 k-points) to 2.5 min (80 atoms, 18 k-points, bands at 18 k-points) on 16 vCPUs (AMD EPYC), summing to 9.4 min.", "r²SCAN single point with band energies, 2 runs (8 atoms, bands at 1 k-point): 8 s (50 k-points) and 11 s (5×5×5 k-mesh) on 4 vCPUs (AMD EPYC).", "HSE06 single point with band energies (8 atoms, 5×5×5 k-mesh, bands at 4 k-points): 34 s on 16 vCPUs (AMD EPYC).", "HSE06 single point, 5 runs (cell with vacuum): from 3.4 min (24 atoms, 9 k-points) to 39 min (48 atoms, 6 k-points) on 16 vCPUs (AMD EPYC), summing to 88 min.", "Together these used 39 vCPU-hours.", "These runs were for 8 cuts of its faces together."]}}